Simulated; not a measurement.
{"formula": "RbTl2YCl6", "space_group": "R3", "property": "relaxed structure and formation energy", "method": {"name": "r²SCAN+rVV10", "program": "our DFT code"}, "notes": ["A learned potential took the relaxation's first steps, and DFT finished it. No distortion of lower symmetry was looked for, except any that an order of spins or orbitals brings, so the crystal may be unstable against one.", "The values with spin–orbit coupling rest on a further run, with no atom moved. All the others leave it out. In our tests on six compounds, our DFT code and VASP differed by 0.01 eV per atom on average in the coupling's effect on the formation energy.", "The hull is built from a list of measured and predicted phases of these elements, in the same method. Most of those were relaxed by a learned potential and then loosely by DFT, which in a few left the potential's cell as it was.", "In our tests the cohesive energies of 22 transition metals missed by 0.4 eV per atom on average, and a compound carries its elements' errors in proportion.", "Without spin–orbit coupling, which lowers free atoms of Tl, Pb, Bi and Po, the cohesive energy is too high.", "A label such as Tl1 counts that element's sites, in the structure's order.", "The formation energy is relative to bcc Rb, hcp Tl, hcp Y (ferromagnetic in r²SCAN+rVV10, unlike the real metal; the moments lower that metal by about 40 meV per Y atom) and Cl₂ molecules.", "Our list of phases has no other structure of this formula, so none was compared.", "The gap of a halide in r²SCAN+rVV10 is typically 25 to 35% too narrow, by our tests.", "With spin–orbit coupling a gap in r²SCAN+rVV10 is usually too narrow, so it needn't be nearer the real one than the gap without."], "caution": "Some of these results are doubtful; see the notes after them.", "values": {"formation_energy_eV_per_atom": -2.026, "energy_above_hull_meV_per_atom": 52, "cohesive_energy_eV_per_atom": 3.8, "band_gap_eV": 4.65, "gap_is_direct": false, "least_direct_gap_eV": 4.77, "density_g_per_cm3": 4.06, "volume_Å3_per_atom": 32.57, "magnetic_order": "none", "formation_energy_with_spin_orbit_eV_per_atom": -1.989, "band_gap_with_spin_orbit_eV": 4.27, "least_direct_gap_with_spin_orbit_eV": 4.37, "dimensions_of_bonding": 3, "is_polar": true, "nearest_neighbours_Å": {"Y–Cl": 2.62, "Rb–Cl": 3.12, "Tl–Cl": 3.13}, "neighbours": {"Rb": "6 Cl (3 at 3.12 and 3 at 3.23 Å) [RbCl₆ octahedron, angles 78 to 109°]", "Tl1": "6 Cl (3 at 3.13 and 3 at 3.40 Å)", "Tl2": "6 Cl (3 at 3.17 and 3 at 3.22 Å)", "Y": "6 Cl (3 at 2.62 and 3 at 2.65 Å) [YCl₆ octahedron, angles 84 to 96°]", "Cl1": "1 Y at 2.65 Å, 1 Rb at 3.12 Å and 2 Tl at 3.13 and 3.17 Å", "Cl2": "1 Y at 2.62 Å, 2 Tl at 3.22 and 3.40 Å and 1 Rb at 3.23 Å"}, "lowest_mixture_of_other_formulas": [{"formula": "Rb2YCl5", "space_group": "Pnma", "share_of_atoms": 0.4, "formation_energy_eV_per_atom": -2.575, "structure_is_from": "Alexandria"}, {"formula": "Tl2YCl5", "space_group": "Pnma", "share_of_atoms": 0.4, "formation_energy_eV_per_atom": -2.012, "structure_is_from": "Alexandria"}, {"formula": "TlCl", "space_group": "Pm-3m", "share_of_atoms": 0.2, "formation_energy_eV_per_atom": -1.214, "structure_is_from": "the Materials Project"}], "energy_above_that_mixture_meV_per_atom": 52}, "structure": {"cell": {"a": 7.927, "c": 17.959}, "sites": [["Rb", "3a", 0, 0, 0], ["Tl", "3a", 0, 0, 0.2281], ["Tl", "3a", 0, 0, 0.7429], ["Y", "3a", 0, 0, 0.5152], ["Cl", "9b", 0.0063, 0.7433, 0.6084], ["Cl", "9b", 0.0793, 0.3603, 0.1065]], "relaxed_in": "r²SCAN+rVV10", "before_relaxation": {"source": "a calculated one from the Alexandria database", "space_group": "R3", "cell": {"a": 7.882, "c": 20.196}, "sites": [["Rb", "3a", 0, 0, 0], ["Tl", "3a", 0, 0, 0.2084], ["Tl", "3a", 0, 0, 0.7165], ["Y", "3a", 0, 0, 0.5093], ["Cl", "9b", 0.0142, 0.7426, 0.5928], ["Cl", "9b", 0.0735, 0.3612, 0.1062]]}}, "notes_on_the_results": {"notes": ["The crystal's relaxation moved far from the starting structure.", "Through its 6 Cl, Tl1 shares edges with 3 Y, and corners with 6 Tl (Tl–Cl–Tl 107 to 126°). Through its 6 Cl, Tl2 shares a face with 1 Y, and corners with 6 Tl (Tl–Cl–Tl 107 to 126°) and 3 Y. Through its 6 Cl, Y shares a face with 1 Tl, edges with 3 Tl, and corners with 3 Tl. That count leaves out Rb.", "No moments survive from a start with parallel spins.", "The band gap is indirect, from the zone-boundary point k = (0, 0, 1.5) to the zone-boundary point k = (0, 0.5, 1). The least direct gap lies at the zone-boundary point k = (0, 0, 1.5). Here k is in the reciprocal axes of the conventional cell."], "on_the_method": {"known_error": "On compounds with a large volume per atom in our tests, it missed measured formation enthalpies by 0.06 eV per atom and volumes by 1.7% on average. Its competing phases and elements may have used any of our builds. Put on one zero, their energies agreed within 0.13 meV per atom in nine of ten, but about one magnetic run in fifty ended in another state."}}, "run_times": {"relaxation_and_ground_state": ["The learned potential PET-MAD, first guess at the structure, which DFT may not use (10 atoms): 10 s on 4 vCPUs (AMD EPYC).", "Our DFT code, r²SCAN+rVV10 single point, 2 runs (10 atoms, 3×3×3 k-mesh): 7 s and 14 s (spin-polarised) on 4 vCPUs (Intel Xeon).", "Our DFT code, r²SCAN+rVV10 relaxation, 2 runs (10 atoms, 3×3×3 k-mesh): 9 s (2 steps) and 20 s (9 steps) on 4 vCPUs (Intel Xeon).", "Our DFT code, r²SCAN+rVV10 relaxation (10 atoms, 5×5×5 k-mesh, 2 steps): 10 s on 16 vCPUs (Intel Xeon).", "Our DFT code, r²SCAN+rVV10 single point with band energies (10 atoms, 3×3×3 k-mesh, bands at 48 k-points): 11 s on 16 vCPUs (AMD EPYC).", "Our DFT code, r²SCAN+rVV10 single point with band energies (10 atoms, 3×3×3 k-mesh, bands at 26 k-points): 13 s on 4 vCPUs (Intel Xeon).", "Our DFT code, r²SCAN+rVV10+SOC single point with band energies, 2 runs (10 atoms, 3×3×3 k-mesh): 4 s (with a search for the band edges over many further k-points) and 12 s (bands at 9 k-points) on 16 vCPUs.", "Together these used 15 vCPU-minutes."]}}